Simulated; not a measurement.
{"step": "Ru(tmm)(CO)3* → Ru(CH2C(CH)CH2)(CO)3* + H*", "abbreviations": {"tmm": "trimethylenemethane, C4H6"}, "face": "Ru(10-11)", "about": "Part of a network of reactions for the thermal atomic layer deposition of Ru on itself. The slab was cut from the crystal at rev-vdW-DF2's lattice (a = 2.711, c = 4.276 Å), and is 6.5 Å thick, with its lowest 50% of atoms held. In rev-vdW-DF2 its surface energy is 10% above that of the lowest face that was tried, (0001). In rev-vdW-DF2's tests of this slab with Cl, CO and an adatom, a finer k-mesh than the energies' moved an energy of adsorption by up to 0.02 eV (1.0%), a wider cell (where the site was the same) by 0.008 eV (0.4%), and more held layers by 0.09 eV (4.8%), where the percentages are of those energies' mean size.", "method": "Plane-wave PAW DFT in our DFT code. rev-vdW-DF2 made the structures and vibrations, from starts that learned potentials proposed, and r²SCAN+rVV10, optB88-vdW and RPBE are single points on those structures. optB88-vdW is close kin to rev-vdW-DF2, so their agreement shows little, and RPBE has no dispersion, so it binds large fragments too weakly. A star marks what is adsorbed. Each fragment is alone in its cell on a clean face, where a film that grows is crowded and rough. Energies are electronic, with no zero-point energy unless they say so. The slab is Ru96, with its lowest 48 atoms held, in a cell of 1.59 nm² by 25 Å, with a dipole correction. Its k-mesh is 2×2 shifted for structures and 2×2 shifted for energies, which are extrapolated from a Gaussian smearing of 0.2 eV. Each energy had a search for lower electronic states. rev-vdW-DF2's also tested for a magnet, and the other methods have spin only where it found one. Wavenumbers are with the slab held still, so by the reduced mass the stretch of a bond to one of its atoms is too low, by up to about half where that atom is much the lighter. Reactants and products are each at their lowest found, and apart, from runs that aren't among those timed here. For a metal complex that any cycle doses, a whole silane, H2, O2, O3 and N2O, that is only among the forms in which it lands from the gas. Free molecules and solids were relaxed in rev-vdW-DF2 too, in cells and meshes of their own, and each method has one cutoff for them and the slab. Atoms count as bonded within 1.22 times the sum of their covalent radii plus 0.1 Å, and hollows of different stacking aren't told apart.", "search": "The learned potential PET-MAD began 18 scans and 40 guesses with the bonds half made, and refined the lowest, which it also tried at 24 other places. Another learned potential climbed from 32 copies of the lowest tops. DFT tried 4 of the lowest paths, and a lower one may exist. Moves between sites and conformers are taken to be faster than the step. One calculator jumped between all these structures, which is the likely cause of any warning on its trajectory's energy.", "known_errors": ["Against 15 barriers of small molecules on Ru, Rh, Ir and NiAl, derived from measurements (three are those of functionals that match molecular beams, one of them RPBE), the mean absolute error was 0.41 eV (46% of the mean size) in rev-vdW-DF2, 0.50 (55%) in r²SCAN+rVV10, 0.35 (39%) in optB88-vdW and 0.16 (18%) in RPBE. On average rev-vdW-DF2 put the 7 from the gas 0.56 eV (77%) too low, the 5 splittings on the surface 0.29 eV (31%) too low and the 3 recombinations 0.28 eV (22%) too high. In rev-vdW-DF2, 29 differences between them of over 0.2 eV (0.87 on average) were 58% off, and 86% had the right sign. So rev-vdW-DF2 missed our pass mark (0.2 eV and 25%, with differences under 50% off and 85% right in sign). RPBE met it. Trends between faces are barely tested. No measured case had a halogen, a precursor or a large ligand, or was on Mo or a silicide.", "In all 26 whole reactions that were checked against tabulated enthalpies (of metal halides, carbonyls and RuO₄), all four methods put the way from the gaseous precursor to the film too far uphill, by a mean 1.6 to 1.9 eV a molecule (47% to 57% of the mean size). Their spread doesn't show this error, and how it's shared among the steps is unknown.", "A random 162 steps were searched again on PET-MAD alone, about three times as hard and from another seed. In rev-vdW-DF2 its top was over 0.1 eV lower (about 14% of a typical barrier) in 24, and that much higher in 11. Only 10 of the lower ones were converged saddles that lead to the products, and those were at most 0.5 eV lower.", "As a test of the program alone, VASP made r²SCAN+rVV10 single points on the same structures for 1099 steps of smaller fragments without spin. Its barriers differed from our DFT code's by a mean 0.004 eV (0.6% of their mean size), and by at most 0.03."], "outcome": "The top is a saddle that was converged on DFT's forces, with a negative curvature along its mode. DFT relaxations from its two sides gave the structures before and after it. Those could stop at 0.05 eV/Å, so either may be a shelf and no true minimum.", "top_above_the_reactants_eV": {"rev-vdW-DF2": 0.55, "r²SCAN+rVV10": 0.57, "optB88-vdW": 0.63, "RPBE": 0.63, "range": "0.08 eV, 13% of their mean size (0.08 eV without RPBE)"}, "top_above_the_free_molecule_eV": {"rev-vdW-DF2": -3.75, "r²SCAN+rVV10": -4.4, "optB88-vdW": -3.37, "RPBE": -1.07, "range": "3.33 eV, 106% of their mean size (1.03 eV without RPBE)", "signs": "agree"}, "reaction_energy_eV": {"rev-vdW-DF2": -0.74, "r²SCAN+rVV10": -0.79, "optB88-vdW": -0.74, "RPBE": -0.68, "range": "0.11 eV, 15% of their mean size (0.05 eV without RPBE)", "signs": "agree"}, "rates": {"about": "By transition-state theory, at kT/h over the highest in free energy of the top and the two sides, with no tunnelling, diffusion or count of equivalent paths. Where two fragments meet, a constant is per site, and is to be multiplied by both coverages. The adsorbate's atoms vibrate harmonically on a rigid slab, with imaginary modes and those under 50 cm⁻¹ raised to that, which understates the entropy of what is loosely bound.", "°C": [200, 300, 400], "forward": {"rev-vdW-DF2_zero_point_change_to_the_top_eV": -0.18, "rev-vdW-DF2_prefactor_over_the_top_at_300_°C_per_s": "7.7e+12", "log10_rate_constant_per_s": {"rev-vdW-DF2": [8.8, 9.6, 10.1], "r²SCAN+rVV10": [8.6, 9.4, 10.0], "optB88-vdW": [8.0, 8.9, 9.6], "RPBE": [7.9, 8.9, 9.5], "range": [0.9, 0.7, 0.6], "range_without_RPBE": [0.8, 0.7, 0.5]}}, "backward": {"rev-vdW-DF2_zero_point_change_to_the_top_eV": -0.05, "rev-vdW-DF2_prefactor_over_the_top_at_300_°C_per_s": "3.7e+12", "log10_rate_constant_per_s": {"rev-vdW-DF2": [-0.8, 1.6, 3.3], "r²SCAN+rVV10": [-1.5, 1.0, 2.7], "optB88-vdW": [-1.5, 1.0, 2.7], "RPBE": [-1.0, 1.4, 3.1], "range": [0.7, 0.6, 0.6], "range_without_RPBE": [0.7, 0.6, 0.6]}}, "from_the_gas": {"about": "Of an ideal gas that is trapped at every collision, and then either leaves or takes this step, on 15 sites a nm².", "collisions_per_site_and_s_at_10_Pa": [5200.0, 4700.0, 4400.0], "log10_chance_per_collision": {"rev-vdW-DF2": [0.0, 0.0, 0.0], "r²SCAN+rVV10": [0.0, 0.0, 0.0], "optB88-vdW": [0.0, 0.0, 0.0], "RPBE": [0.0, 0.0, 0.0], "range": [0.0, 0.0, 0.0], "range_without_RPBE": [0.0, 0.0, 0.0]}}}, "in_rev-vdW-DF2": {"apart": {"Ru(tmm)(CO)3*": "Ru to 4 Ru; C to 2 Ru (×3); O to 1 Ru; O to 2 Ru", "Ru(CH2C(CH)CH2)(CO)3*": "Ru to 4 Ru; C to 1 Ru (×5); O to 1 Ru (×2); C to 3 Ru", "H*": "H to 3 Ru"}, "along_the_path": {"before": {"eV_against_the_top_on_the_structures_mesh": -0.56, "parting_C6–H7_Å": 1.12, "bonded": "Ru to 4 Ru; C to 2 Ru (×3); O to 1 Ru; O to 2 Ru"}, "top": {"eV_against_the_top_on_the_structures_mesh": 0.0, "parting_C6–H7_Å": 1.67, "bonded": "Ru to 4 Ru; C to 1 Ru; C to 3 Ru; H to 1 Ru (×2); C to 2 Ru (×2); O to 1 Ru; O to 2 Ru"}, "after": {"eV_against_the_top_on_the_structures_mesh": -0.58, "parting_C6–H7_Å": 2.75, "bonded": "Ru to 4 Ru; C to 1 Ru; C to 3 Ru; H to 2 Ru; H to 1 Ru; C to 2 Ru (×2); O to 1 Ru; O to 2 Ru"}}, "at_the_top": {"bonds_to_the_slab_Å": {"Ru1–Ru(s)": [2.69, 2.78, 2.8, 2.92], "C5–Ru(s)": [2.53], "C6–Ru(s)": [2.05, 2.16, 2.27], "H7–Ru(s)": [1.68], "H8–Ru(s)": [1.97], "C12–Ru(s)": [2.06, 2.3], "O13–Ru(s)": [2.2], "C16–Ru(s)": [1.99, 2.03], "O17–Ru(s)": [2.22, 2.34]}, "own_bonds_Å": {"Ru1–C2": 2.21, "Ru1–C5": 2.33, "C2–C5": 1.45, "C5–C6": 1.49, "C6–H8": 1.16, "Ru1–C9": 2.33, "C5–C9": 1.43, "Ru1–C12": 2.03, "C12–O13": 1.24, "Ru1–C14": 1.9, "C14–O15": 1.15, "Ru1–C16": 2.26, "C16–O17": 1.3}, "bader_charge_e": -1.43, "bader_charges_e": {"Ru1": 0.62, "C2": -0.12, "C5": -0.05, "C6": -0.38, "C9": -0.13, "C12": 0.46, "O13": -1.08, "C14": 0.97, "O15": -1.1, "C16": 0.29, "O17": -1.06}, "work_function_eV": {"clean": 5.2, "with_it": 4.96}, "d_band_centre_of_the_bonded_atoms_when_clean_eV": -1.37, "largest_move_of_a_slab_atom_Å": 0.17, "wavenumbers_cm-1": "896i 55 64 93 109 124 139 159 200 202 234 265 275 292 301 327 357 371 382 420 423 435 448 458 487 528 544 555 586 721 789 800 852 886 948 957 997 1131 1199 1241 1309 1420 1430 1441 1755 1997 2345 3006 3016 3101 3105", "structure_Å": "Ru1 0.00 0.00 1.95; C2 -1.41 -1.27 3.08; H3 -1.53 -2.30 2.73; H4 -1.20 -1.17 4.15; C5 -2.25 -0.25 2.48; C6 -3.29 -0.63 1.47; H7 -4.60 0.40 1.55; H8 -3.78 -1.61 1.85; C9 -1.86 1.07 2.86; H10 -1.56 1.23 3.90; H11 -2.32 1.93 2.37; C12 1.16 -1.62 1.53; O13 2.01 -2.30 2.12; C14 0.96 0.32 3.55; O15 1.55 0.50 4.53; C16 1.36 1.63 1.18; O17 2.18 2.54 1.61; Ru(s) 1.84 0.18 -0.15; Ru(s) 0.14 -1.93 -0.24; Ru(s) -0.24 1.87 0.02; Ru(s) -1.94 -0.24 -0.03; Ru(s) -4.51 0.19 -0.11; Ru(s) -3.67 -2.34 0.03; Ru(s) 2.77 -2.35 0.06; Ru(s) 3.59 2.27 -0.24; Ru(s) 1.54 4.01 0.08"}}, "notes": ["Whatever has over nine atoms other than H is in a wider cell than the rest. Each energy is taken against its own cell's clean slab."], "run_times": ["a search for a fragment's poses with the learned potential PET-MAD (113 atoms): 3,097 s on 16 vCPUs (Intel Xeon).", "a search for a step's saddles with the learned potential PET-MAD (113 atoms): 2,686 s on 16 vCPUs (AMD EPYC).", "rev-vdW-DF2 search for a saddle and its ends in our DFT code, with the learned potential PET-MAD choosing the steps, 2 runs (113 atoms): 977 to 3,518 s each on 16 vCPUs (AMD EPYC, Intel Xeon).", "rev-vdW-DF2 relaxation of a slab in our DFT code (96 atoms): 107 s on 16 vCPUs (Intel Xeon).", "rev-vdW-DF2 single point on a slab in our DFT code, with a search for lower electronic states, 3 runs (96 to 113 atoms): 45 to 559 s each on 16 vCPUs (AMD EPYC, Intel Xeon).", "r²SCAN+rVV10 single point on a slab in our DFT code, with a search for lower electronic states, 2 runs (96 to 113 atoms): 356 to 422 s each on 16 vCPUs (AMD EPYC, Intel Xeon).", "optB88-vdW single point on a slab in our DFT code, with a search for lower electronic states, 2 runs (96 to 113 atoms): 58 to 131 s each on 16 vCPUs (AMD EPYC, Intel Xeon).", "RPBE single point on a slab in our DFT code, with a search for lower electronic states, 2 runs (96 to 113 atoms): 39 to 51 s each on 16 vCPUs (AMD EPYC).", "searches for saddles and their ends with a learned potential, and not DFT (113 atoms): 23 s on one shared H100.", "rev-vdW-DF2 force constants of an adsorbate by finite differences in our DFT code, 3 runs (113 atoms): 1,432 to 1,935 s each on 16 vCPUs (AMD EPYC, Intel Xeon)."]}